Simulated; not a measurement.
{"formula": "Mg6TiO8", "space_group": "Fm-3m", "property": "point defect", "of": {"defect": "Mg vacancy"}, "method": {"name": "r²SCAN supercell at one k-point, searched from several starting structures in PBEsol, corrected for its size, and set against HSE06's band edges", "program": "VASP 6.6.1, with our DFT code for the band edges and the permittivity, and pydefect 0.10.1 for the correction", "known_error": "This sort of defect wasn't checked systematically, but donors' levels deeper than 0.1 eV were 0.4 eV from measured ones on average, and anion vacancies' 0.6 eV, and localised holes were up to 0.8 eV too deep; formation energies were 0.5 eV off for Schottky and Frenkel pairs, nearly all in halides, and a like calculation of neutral oxygen vacancies was 0.8 eV off."}, "notes": ["At a charge of 0 or above, the vacancy's holes can bond the anions around it in many ways. So further starting structures brought those anions together, or moved one towards the empty site. The most promising new structures, if any, were also relaxed in r²SCAN, and count where it finds them clearly lower. A still lower one isn't ruled out.", "Each charge's spin was chosen at a k-point that splits degenerate levels, and in PBEsol unless another came close there, so a higher one may be the true one. Only the nearest neighbours are listed, so longer bonds may be left out. In such a compound of Ti, HSE06's gap may be too wide as well as too narrow, and the levels' depths err with it. The edges' error also passes into the formation energies of charged states, and of those with a shallow or localised carrier.", "The remaining notes are on the crystal's structure and ground state.", "In a wide-gap oxide of Ti, V, Nb, Ta, Mo or W, the gap in r²SCAN is typically 0 to 15% below the measured edge of absorption, by our tests."], "caution": "Some of these results are doubtful; see the notes after them.", "values": {"host_band_gap_eV": 5.47, "stable_charges": null, "transition_levels": [{"charges": "0/-1", "above_valence_band_eV": null, "below_conduction_band_eV": null}, {"charges": "-1/-2", "above_valence_band_eV": 1.85, "below_conduction_band_eV": 3.62, "kind": "hole localised at the defect"}], "formation_energy_with_fermi_level_at_valence_band_top_eV": {"+2": 3.04, "0": null, "-1": 4.84, "-2": 6.69}, "formation_energy_with_fermi_level_in_mid_gap_eV": 1.22, "growth_for_these_energies": {"favours_the_defect": "most", "chemical_potentials_from_elements_at_0_K_eV": {"Mg": -4.85}, "in_equilibrium_with": ["the phases into which the crystal would decompose, in its place", "O₂ gas at 1000 K and 1 bar", "solid MgO from the Materials Project"]}, "opposite_growth": {"chemical_potentials_from_elements_at_0_K_eV": {"Mg": -1.3}, "in_equilibrium_with": ["the phases into which the crystal would decompose, in its place", "solid MgO from the Materials Project", "solid MgTiO₃ from the Materials Project", "solid TiO from the Materials Project"], "adds_to_formation_energy_eV": 3.55}, "unpaired_electrons": {"-1": 1, "-2": 0}, "capture_of_a_carrier": {"charge_before": -1, "captures": "electron", "zero_phonon_line_eV": 3.62, "relaxation_energy_eV": 1.43, "mean_phonon_energy_meV": 65, "huang_rhys_factor": 21.8, "classical_barrier_to_nonradiative_capture_eV": 0.84, "emission_peak_if_radiative_eV": 2.19, "emission_width_at_300_K_eV": 0.78}}, "structure": {"cell": {"a": 8.427}, "sites": [["Mg", "24d", 0, 0.25, 0.25], ["Ti", "4a", 0, 0, 0], ["O", "8c", 0.25, 0.25, 0.25], ["O", "24e", 0.2319, 0, 0]], "relaxed_in": "r²SCAN", "starting_structure": "a calculated one, made by putting other elements into a structure from the Materials Project or the Crystallography Open Database and relaxing it with the learned potential PET-OMat"}, "ground_state": {"method": "r²SCAN", "program": "our DFT code", "energy_above_hull_meV_per_atom": 32, "magnetic_order": "none"}, "notes_on_the_results": {"notes": ["Charges from +2 to −2 were calculated, in a supercell of 90 atoms whose images lie 10.3 Å apart. There, at one mean-value k-point, away from Γ, VASP relaxed 33 defect structures with PBEsol, and then, with r²SCAN, the best at each charge that the defect held. A relaxation stops, often at its first step in the second functional, once it is predicted to gain under 4 meV more in the first or 8 meV in the second, and that gain is counted. One that runs out of steps may have up to 50 meV left. The size correction (after Kumagai and Oba) uses a static permittivity of 11.9.", "Aligned by the mean electrostatic potential, HSE06's valence-band top lies 0.80 eV below r²SCAN's, and its conduction-band bottom 0.55 eV above r²SCAN's, whose gap is 4.12 eV with the supercell's settings. Unless it is said below, a deep level stays put while those edges move, so its depth changes by that edge's shift.", "The level (0/−1) isn't given: a further hole may well be held like the one before it, but this method can't show how deeply. At the level (−1/−2) the hole is localised on a pair of O that were 2.70 Å apart. Its energy is taken from the orbital that it empties, in the distorted cell with that orbital filled, since r²SCAN would spread it out, and moves with the valence-band top from r²SCAN to HSE06.", "At a charge of −2, its 6 nearest O (at first 2.11 Å away) move about 0.15 Å outwards. At a charge of +2, with two unpaired electrons and 72% of the atoms' spin on two O, one O atom nearby moves 1.7 Å, and then has 1 O at 1.28 Å. At a charge of −1 the defect has the localised hole. It is shared by two O, which close from 2.70 to 2.47 Å and hold 54% and 32% of its orbital.", "At a charge of 0 it or the atoms near it can rearrange, but the best such structure that was found misses being stable by 0.61 eV where it comes nearest: its 6 nearest O (at first 2.11 Å away) move by up to 0.2 Å outwards and 0.6 Å inwards, and two O have formed a bond of 1.52 Å.", "These energies put the crystal 32 meV per atom above its competing phases of other formulas, so it is taken as level with them, which narrows the chemical potentials' range or fixes them.", "At a charge of −1 the defect can capture an electron from the conduction-band bottom, which frees 3.62 eV. The atoms then move, by 1.8 amu^½ Å in mass-weighted distance, and give 1.43 eV to phonons, so the emission peaks at 2.19 eV. Of that relaxation, 0.45 eV is the correction for the cell's size, mostly for the ions' polarisation beyond it. The motion and its forces are only those within the cell. By the forces that set off that motion, the phonons' mean energy is 65 meV, and so the Huang–Rhys factor is 22. That makes the band 0.72 eV wide at half its height in the cold, and 0.78 eV at 300 K. The two states' parabolas cross 0.84 eV up, which is the classical barrier to capture without light. Any error in HSE06's gap passes into these energies. Stiff modes rule the phonons' mean energy, so the Huang–Rhys factor is a lower bound. The electron is taken from its band's edge, though by this method it first traps itself in this crystal, by 0.86 eV, which would lower the zero-phonon line by as much. In our tests in GaN, this method's emission peaks were 0.15 to 0.9 eV too low.", "These further numbers aren't settled. By r²SCAN's own states, at +2, +1, 0 and −2, without the trapped one, (+1/−2) lies 0.99 eV above the valence-band top.", "By this method a hole also traps itself in the perfect crystal, by 0.58 eV, so no more than the rest of its depth binds it to the defect. Whether a charge more positive than 0 is stable isn't known, since that turns on an energy that this method can't give.", "These numbers aren't settled, and are only for information. The charges that came out stable are +2, −1 and −2. With the Fermi level at the valence-band top, the formation energy came out at 3.72 eV at a charge of +1 and 4.64 eV or less at 0. A bound isn't a run's energy, but that of the next charge with a weakly bound carrier added. Counted from the valence-band top, the runs put the level (+2/−1) at 0.60 eV.", "O₂ is taken as no richer than at 1000 K and 1 bar, and all else is at 0 K. With the Fermi level less than 2.12 eV below the conduction-band bottom its energy is below zero, so it would form until it had pushed the Fermi level back."]}, "run_times": {"this_property": ["Our DFT code, r²SCAN single point (15 atoms, 4×4×4 k-mesh): 7 s on 4 vCPUs (AMD EPYC).", "Our DFT code, HSE06 single point with band energies (15 atoms, 4×4×4 k-mesh, bands at 1 k-point): 16 s on 16 vCPUs (AMD EPYC).", "Our DFT code, r²SCAN single point with band energies (15 atoms, 5×5×5 k-mesh, bands at 4 k-points): 6 s on 4 vCPUs (AMD EPYC).", "Our DFT code, r²SCAN DFPT Γ-point phonons, permittivity and Born charges with their ground state (15 atoms, 4×4×4 k-mesh, further k-points of its own for the field's response): 20 s on 16 vCPUs (AMD EPYC).", "pydefect, finite-size charge corrections, 36 runs: 1 to 4 s each on 4 vCPUs, summing to 1.7 min.", "Its runs, timed or not, include those on the perfect crystal, and any on an element, but not those behind its hull of competing phases."]}}